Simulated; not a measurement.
{"material": "amorphous SiO₂/largely crystalline HfO₂ with an oxide layer of 75% Zr and 25% Lu", "family": "dipole layers between amorphous silica and largely crystalline hafnia", "design": {"dopant": "Zr", "codopant": "Lu", "share": 25}, "added_cations_1e14_per_cm2": {"Lu": 1.81, "Zr": 5.44}, "method": "Learned potentials made this structure. NEP89 quenched the two films, and PET-MAD relaxed them, and then, with every mass set to 25 u, melted the middle of the stack at 5000 K, held it at 3200 K for 4.5 ps, cooled it to 1400 K in 9 ps and then to 100 K, and relaxed it. r²SCAN at 500 eV (PAW, Γ point, dipole correction) then relaxed it for up to 12 steps, towards 0.12 eV/Å. Atoms tagged 0 stayed where the potentials put them, and those tagged 2 moved as one body. The undoped stacks' and crystalline oxides' values were calculated beforehand in the DFT code, with the same PAW files. A threshold shift is the vacuum step of a blank, which is the same stack with a layer of HfO₂, less this stack's.", "check_against_measurements": "This method missed its check: for six elements, differences between mean shifts were 0.32 V off, where 0.25 was allowed and predicting no change gives 0.44. That supports a large change's direction, and not its size. The other quantities are unchecked. No measured shift was compared for Lu. No measured shift was compared for Zr.", "limits": "There is no silicon channel, gate metal or fixed charge, and the layer was put at the interface by hand. The potentials have no explicit long-range electrostatics. PET-MAD's energies favour large dipoles more than r²SCAN's do, so it probably exaggerates differences between layers. The slab's free faces can set its gap. The melt's height is fixed by an assumed volume for each oxide, which the added thickness mostly repeats.", "note": "This is one small glass. Its step scatters from glass to glass by 0.6 to 1.2 V, depending on the layer, so only the mean of many is a prediction. A state's shares are as the DFT code divides it among the atoms, and another division would give other shares.", "zero_of_the_shifts": "The blank only adds HfO₂ to HfO₂, which should shift nothing, yet its vacuum step lies 0.26 ± 0.05 V from that of the stack with no layer, for an unknown cause. So the zero of these shifts is unsure by about that much, and those from the blank were mostly more negative than the measured ones. This layer's mean shift is negative from the blank and positive from the stack with no layer, so the calculation doesn't show which way it moves a threshold.", "threshold_shift_of_all_cells_V": {"mean": -0.093, "standard_error": 0.061, "cells": 127, "mean_from_the_stack_with_no_layer": 0.165}, "r2SCAN": {"vacuum_step_hafnia_less_silica_eV": -1.956, "slab_gap_eV": 3.977, "highest_filled_state_shares": {"Si": 0.0, "O": 0.94, "Hf": 0.05, "Zr": 0.0, "Lu": 0.0}, "lowest_empty_state_shares": {"Si": 0.0, "O": 0.39, "Hf": 0.6, "Zr": 0.0, "Lu": 0.0}, "threshold_shift_V": 0.262, "largest_force_left_eV_per_angstrom": 0.087, "dopants": {"Lu": {"effective_coordination_number": 5.39, "oxygen_bond_angstrom": 2.218, "share_of_its_oxygens_on_Si": 0.2, "share_of_its_oxygens_on_Hf": 0.8}, "Zr": {"effective_coordination_number": 4.77, "oxygen_bond_angstrom": 2.04, "share_of_its_oxygens_on_Si": 0.46, "share_of_its_oxygens_on_Hf": 0.42}}, "Si_O_Si_bridges": 41, "oxygens_on_one_Si": 14, "O_O_bonds": 0}, "structure_from_the_learned_potentials": {"cell_angstrom": [10.5, 10.5, 29.0], "elements": "Si O O O O O Si O O O O O Si Si O Si O O O Si O O O Si O Si Si Si O O Si Si O Si Si Si O O O Si Si O Si O O Si O O O O O Si O Si O O O O Si O Si O Si O O O O O O O O O O O O O O O Hf Hf O O O O O Hf Hf Hf Hf O O O O O O O Hf O Hf Hf O Hf O Hf Hf O O O O O Hf O O O O O O Hf O O O Hf O O Hf Hf O Hf O O Hf O Hf Hf O Hf O O O O O O Hf Hf Zr O O O O Zr O O Zr Zr O Zr O O Lu O Zr O Lu O O O O", "tags": "11011111001111111000010010000111011000100000100000101010101000101110011111122212122121211121221121222221222111211212211212111112221221221112221111111111111111111111111", "positions_angstrom": [[10.059, 2.535, 11.552], [1.448, 6.178, 12.787], [5.498, 1.942, 7.639], [3.0, 9.938, 15.912], [8.091, 5.708, 16.472], [3.807, 7.843, 9.659], [2.624, 6.816, 9.287], [1.681, 10.153, 13.737], [8.62, 5.064, 6.539], [3.021, 6.167, 7.846], [4.384, 1.129, 17.813], [7.172, 4.698, 11.286], [5.194, 8.306, 10.334], [7.568, 3.765, 12.529], [3.534, 7.414, 15.244], [1.507, 10.16, 15.343], [6.084, 7.068, 10.936], [2.45, 4.68, 5.636], [6.457, 4.384, 7.868], [3.416, 8.642, 6.1], [3.221, 0.674, 7.279], [8.018, 5.982, 9.186], [1.993, 8.897, 6.896], [6.089, 3.212, 6.817], [6.059, 6.966, 14.793], [8.752, 9.887, 7.161], [2.376, 6.126, 6.331], [6.188, 8.374, 7.651], [5.011, 3.895, 5.813], [3.898, 1.343, 9.709], [2.812, 5.64, 12.155], [3.706, 0.396, 11.034], [9.232, 0.253, 5.862], [7.477, 6.199, 10.714], [3.699, 8.543, 16.39], [0.744, 7.982, 7.423], [3.233, 3.182, 7.632], [9.786, 8.64, 7.334], [1.183, 7.551, 8.964], [7.53, 5.58, 7.655], [8.826, 3.444, 6.44], [0.48, 1.343, 7.479], [0.002, 1.269, 5.92], [3.533, 9.895, 5.07], [2.657, 5.781, 10.528], [3.462, 3.5, 6.032], [7.404, 2.807, 5.969], [4.726, 8.61, 7.034], [8.807, 0.345, 8.481], [3.287, 2.171, 5.126], [0.235, 5.024, 15.168], [3.953, 1.818, 8.181], [10.346, 4.066, 11.814], [2.821, 0.724, 5.673], [5.703, 0.795, 14.465], [9.991, 2.781, 5.513], [4.028, 1.321, 12.297], [9.069, 2.975, 7.982], [4.574, 6.457, 14.425], [6.768, 6.92, 7.233], [9.789, 1.638, 8.54], [0.836, 6.633, 6.493], [1.039, 0.027, 12.308], [7.237, 9.408, 6.987], [4.72, 9.628, 11.15], [10.224, 1.958, 10.049], [3.147, 4.083, 12.49], [3.229, 7.18, 5.419], [1.272, 0.677, 5.159], [8.626, 6.886, 11.652], [4.083, 6.446, 12.864], [6.204, 8.806, 9.183], [0.723, 8.695, 20.078], [8.966, 2.193, 15.942], [0.825, 2.544, 19.723], [10.033, 5.438, 23.881], [1.976, 5.444, 23.92], [7.544, 3.695, 22.112], [5.628, 0.609, 16.441], [0.828, 0.188, 23.501], [2.624, 5.548, 20.085], [10.071, 3.687, 21.924], [1.977, 8.937, 23.92], [0.734, 0.989, 15.869], [4.778, 5.45, 23.862], [0.506, 0.268, 19.873], [3.409, 8.942, 22.386], [9.509, 3.56, 19.659], [2.53, 3.617, 19.439], [3.634, 8.703, 20.249], [4.779, 1.949, 23.864], [2.279, 0.195, 19.193], [10.07, 7.189, 21.924], [4.819, 7.194, 21.903], [9.128, 5.431, 20.319], [0.324, 6.866, 18.331], [8.661, 5.445, 22.408], [4.427, 4.908, 15.019], [8.661, 1.945, 22.408], [0.829, 7.19, 23.502], [7.546, 7.197, 22.112], [6.069, 0.198, 23.496], [4.778, 8.947, 23.86], [2.19, 7.51, 19.405], [0.83, 3.689, 23.503], [2.29, 0.19, 22.102], [4.818, 3.693, 21.907], [2.893, 8.003, 17.668], [7.702, 7.313, 18.816], [4.496, 3.94, 18.644], [6.071, 3.696, 23.495], [8.452, 8.547, 16.504], [6.007, 9.453, 19.487], [7.218, 5.447, 23.925], [5.261, 9.052, 16.556], [2.293, 3.693, 22.105], [10.034, 8.946, 23.88], [7.632, 0.202, 19.404], [3.604, 2.138, 20.337], [1.98, 1.939, 23.92], [6.153, 1.502, 19.915], [6.071, 7.197, 23.492], [7.559, 3.573, 18.761], [9.522, 7.312, 14.125], [5.903, 7.287, 19.745], [7.952, 3.708, 16.781], [8.815, 1.756, 20.316], [3.41, 1.942, 22.388], [7.221, 1.949, 23.93], [7.542, 0.199, 22.114], [5.877, 3.554, 19.977], [7.218, 8.948, 23.926], [3.409, 5.444, 22.388], [4.287, 0.251, 19.637], [2.29, 7.192, 22.101], [8.66, 8.948, 22.406], [8.658, 9.158, 20.348], [6.186, 5.452, 20.396], [8.617, 10.329, 14.315], [4.817, 0.195, 21.907], [10.038, 1.939, 23.876], [10.069, 0.186, 21.921], [9.502, 7.351, 19.74], [9.294, 0.035, 16.326], [6.845, 7.315, 16.683], [2.253, 3.703, 17.454], [8.436, 2.36, 12.051], [9.719, 0.165, 18.352], [2.155, 10.433, 11.137], [8.818, 8.626, 12.766], [8.34, 4.482, 13.708], [0.416, 9.075, 15.892], [7.248, 0.835, 13.262], [4.25, 2.823, 13.491], [6.28, 2.933, 13.059], [4.181, 3.657, 16.6], [9.878, 3.854, 17.732], [7.384, 0.407, 17.343], [10.063, 7.014, 16.229], [5.339, 6.772, 17.961], [10.137, 5.519, 13.313], [3.357, 2.452, 15.238], [0.603, 3.14, 16.148], [0.449, 1.545, 12.476], [7.274, 9.773, 12.15], [10.335, 9.515, 11.958], [6.075, 2.877, 16.406]]}, "structure_after_r2SCAN": {"cell_angstrom": [10.5, 10.5, 29.0], "elements": "Si O O O O O Si O O O O O Si Si O Si O O O Si O O O Si O Si Si Si O O Si Si O Si Si Si O O O Si Si O Si O O Si O O O O O Si O Si O O O O Si O Si O Si O O O O O O O O O O O O O O O Hf Hf O O O O O Hf Hf Hf Hf O O O O O O O Hf O Hf Hf O Hf O Hf Hf O O O O O Hf O O O O O O Hf O O O Hf O O Hf Hf O Hf O O Hf O Hf Hf O Hf O O O O O O Hf Hf Zr O O O O Zr O O Zr Zr O Zr O O Lu O Zr O Lu O O O O", "tags": "11011111001111111000010010000111011000100000100000101010101000101110011111122212122121211121221121222221222111211212211212111112221221221112221111111111111111111111111", "positions_angstrom": [[10.018, 2.488, 11.543], [1.321, 6.139, 12.741], [5.498, 1.942, 7.639], [2.802, 9.898, 15.79], [7.899, 5.777, 16.399], [3.798, 7.783, 9.688], [2.596, 6.795, 9.284], [1.456, 9.959, 13.639], [8.62, 5.064, 6.539], [3.021, 6.167, 7.846], [4.156, 1.326, 17.658], [7.133, 4.629, 11.209], [5.182, 8.272, 10.34], [7.488, 3.694, 12.462], [3.326, 7.315, 15.217], [1.295, 10.119, 15.241], [6.077, 7.027, 10.931], [2.45, 4.68, 5.636], [6.457, 4.384, 7.868], [3.416, 8.642, 6.1], [3.221, 0.674, 7.279], [8.03, 5.976, 9.177], [1.993, 8.897, 6.896], [6.089, 3.212, 6.817], [5.841, 6.865, 14.779], [8.752, 9.887, 7.161], [2.376, 6.126, 6.331], [6.188, 8.374, 7.651], [5.011, 3.895, 5.813], [3.902, 1.316, 9.701], [2.674, 5.563, 12.112], [3.655, 0.356, 11.004], [9.232, 0.253, 5.862], [7.453, 6.145, 10.692], [3.493, 8.508, 16.296], [0.744, 7.982, 7.423], [3.233, 3.182, 7.632], [9.786, 8.64, 7.334], [1.172, 7.55, 8.962], [7.53, 5.58, 7.655], [8.826, 3.444, 6.44], [0.48, 1.343, 7.479], [0.002, 1.269, 5.92], [3.533, 9.895, 5.07], [2.568, 5.729, 10.492], [3.462, 3.5, 6.032], [7.404, 2.807, 5.969], [4.726, 8.61, 7.034], [8.807, 0.345, 8.481], [3.287, 2.171, 5.126], [0.04, 5.04, 15.104], [3.953, 1.818, 8.181], [10.27, 4.021, 11.815], [2.821, 0.724, 5.673], [5.666, 0.691, 14.353], [9.991, 2.781, 5.513], [3.926, 1.274, 12.281], [9.069, 2.975, 7.982], [4.368, 6.342, 14.41], [6.768, 6.92, 7.233], [9.789, 1.638, 8.54], [0.836, 6.633, 6.493], [0.947, -0.037, 12.197], [7.237, 9.408, 6.987], [4.678, 9.598, 11.139], [10.235, 1.945, 10.041], [2.957, 3.995, 12.437], [3.229, 7.18, 5.419], [1.272, 0.677, 5.159], [8.612, 6.78, 11.651], [3.948, 6.348, 12.83], [6.187, 8.784, 9.188], [0.417, 8.889, 19.954], [8.764, 2.211, 15.838], [0.533, 2.735, 19.648], [9.7, 5.634, 23.748], [1.642, 5.639, 23.787], [7.211, 3.891, 21.979], [5.368, 0.616, 16.291], [0.494, 0.384, 23.368], [2.379, 5.714, 19.983], [9.737, 3.883, 21.791], [1.644, 9.133, 23.787], [0.541, 0.988, 15.679], [4.444, 5.645, 23.729], [0.237, 0.455, 19.748], [3.075, 9.138, 22.253], [9.209, 3.736, 19.532], [2.246, 3.771, 19.325], [3.289, 8.925, 20.139], [4.446, 2.145, 23.731], [1.983, 0.4, 19.008], [9.736, 7.385, 21.791], [4.485, 7.39, 21.77], [8.832, 5.616, 20.189], [0.08, 6.976, 18.28], [8.328, 5.641, 22.275], [4.194, 4.781, 14.956], [8.327, 2.141, 22.275], [0.495, 7.386, 23.37], [7.213, 7.393, 21.98], [5.736, 0.393, 23.363], [4.444, 9.143, 23.727], [1.892, 7.663, 19.314], [0.496, 3.885, 23.37], [1.956, 0.385, 21.969], [4.484, 3.888, 21.774], [2.678, 8.055, 17.6], [7.422, 7.489, 18.714], [4.236, 4.079, 18.546], [5.737, 3.892, 23.362], [8.234, 8.6, 16.382], [5.686, 9.632, 19.35], [6.884, 5.643, 23.792], [5.044, 9.061, 16.434], [1.959, 3.888, 21.972], [9.7, 9.142, 23.747], [7.326, 0.37, 19.271], [3.281, 2.297, 20.214], [1.646, 2.135, 23.787], [5.857, 1.684, 19.795], [5.737, 7.393, 23.359], [7.28, 3.745, 18.608], [9.44, 7.347, 14.053], [5.624, 7.45, 19.645], [7.732, 3.766, 16.613], [8.496, 1.947, 20.178], [3.076, 2.138, 22.255], [6.887, 2.144, 23.797], [7.209, 0.395, 21.981], [5.64, 3.746, 19.859], [6.884, 9.144, 23.793], [3.075, 5.64, 22.255], [3.985, 0.436, 19.501], [1.956, 7.388, 21.968], [8.327, 9.144, 22.274], [8.333, 9.338, 20.222], [5.94, 5.634, 20.332], [8.575, 10.317, 14.14], [4.484, 0.391, 21.774], [9.704, 2.135, 23.744], [9.735, 0.382, 21.788], [9.22, 7.534, 19.63], [9.086, 0.055, 16.215], [6.632, 7.375, 16.616], [2.015, 3.652, 17.338], [8.384, 2.303, 11.994], [9.47, 0.323, 18.228], [2.107, 10.384, 11.071], [8.788, 8.625, 12.65], [8.211, 4.418, 13.672], [0.213, 9.086, 15.89], [7.15, 0.757, 13.11], [4.156, 2.811, 13.426], [6.186, 2.856, 12.935], [3.971, 3.497, 16.57], [9.627, 3.916, 17.609], [7.114, 0.444, 17.211], [9.848, 7.007, 16.148], [5.095, 6.872, 17.889], [9.989, 5.53, 13.224], [3.364, 2.228, 15.151], [0.342, 3.134, 16.046], [0.409, 1.491, 12.452], [7.188, 9.659, 12.044], [10.227, 9.528, 11.714], [5.916, 2.881, 16.265]]}, "run_times": ["melt and quench of 2 cells with the learned potential PET-MAD, 64 runs (167 atoms): 2,313 to 8,141 s each on 4 vCPUs (AMD EPYC, Intel Xeon).", "r²SCAN relaxation, 128 runs (167 atoms): 123 to 738 s each on 16 vCPUs (AMD EPYC, Intel Xeon).", "HSE06 single point, 4 runs (167 atoms): 659 to 696 s each on 16 vCPUs (AMD EPYC)."]}